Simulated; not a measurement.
{"formula": "CoB", "space_group": "I4_1/amd", "property": "magnetic moments under pressure", "method": {"name": "r²SCAN, from cells of slightly less and more volume with the shape and atoms relaxed, at 0 K", "program": "dft", "known_error": "In our tests of r²SCAN on three strongly magnetic metals, the net moment's fall with pressure was within 12% of the measured one in two of them, but three times too small in YFe₂, and in 29 crystals whose d ln m/d ln V was 1 or more, another meta-GGA found no magnetic order in half, and typically differed by a factor of two in the rest."}, "notes": ["The remaining notes are on the crystal's structure and ground state.", "r²SCAN puts the magnetic metals Cr, Fe and Co too low in energy beside many of their compounds, so one that has been made can seem unstable, most of all where that element is among its competing phases."], "caution": "The crystal's structure or ground state is in some doubt; see the notes after the results.", "structure": {"origin_choice": 2, "cell": {"a": 2.933, "c": 14.265}, "sites": [["Co", "8e", 0, 0.25, 0.0698], ["B", "8e", 0, 0.25, 0.2135]], "relaxed_in": "r²SCAN", "starting_structure": "a guess, made by putting other elements into another crystal's structure, and relaxing or resizing it with learned potentials"}, "values": {"log_moment_slope_with_log_volume": 2.56, "hydrostatic_bulk_modulus_GPa": 307}, "ground_state": {"method": "r²SCAN", "program": "dft", "energy_above_hull_meV_per_atom": 36, "magnetic_order": "ferromagnetic", "kind_of_order_is_decided_in_this_method": false}, "notes_on_the_results": {"notes": ["With 2% less and more volume (steps of 0.02 in ln V), and the shape and atoms relaxed, in the same magnetic order, the pressure changes by +6.41 and −5.88 GPa, which is a bulk modulus of 307 GPa. Each 1% of volume changes a by 0.36% and c by 0.27%.", "The integral of the spin density's size, which is 0.19 μB per atom, changes by −5.10% when squeezed and by +5.16% when stretched, so d ln m/d ln V is 2.56. The net moment changes by −0.014 and +0.014 μB per formula unit.", "The remaining notes are on the crystal's structure and ground state.", "The crystal lies 36 meV per atom above another structure of this formula, a measured one (COD 9008945) in space group Pnma.", "The magnetic order is undecided, since the lowest states are too close to rank with confidence. DFT often gives a metal weak moments that the real one lacks, so this one's may not be real."]}, "run_times": {"this_property": ["r²SCAN relaxation in a fixed cell, 5 runs (8 atoms, 1,600 k-points, spin-polarised): from 9 s (1 step) to 20 s (4 steps) on 16 vCPUs (AMD EPYC), summing to 68 s."]}}